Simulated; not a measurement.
{"material": "amorphous Zr₅₇Ti₂₂Bi₂₁ oxide", "family": "optical oxide films and glasses", "design": {"base": "Zr", "second": "Bi", "second_percent": 21, "third": "Ti", "third_percent": 22, "fourth": null, "fourth_percent": 0}, "nominal_atomic_percent": {"Bi": 7.25, "O": 65.46, "Ti": 7.6, "Zr": 19.69}, "method": "The learned potential PET-MAD-S 1.6 cooled 6 melts of about 101 atoms (starting temperature 3500 to 3900 K) at 78 to 85 K/ps, with its pressure corrected to DFT's, to 45% of their starting temperature, and then to 300 K in a few ps. r²SCAN+rVV10 then relaxed each glass's atoms and volume at 0 K. Springs kept the hot anions from pairing. So fast a quench leaves more disorder than a real glass has, and the composition may really crystallise or unmix. VASP then calculated the cells in r²SCAN+rVV10 at one k-point, without spin. A cell counts as relaxed if no force is over 0.15 eV/Å. A learned potential proposes how the ions follow a strain or a field, and directions in which it slides are pinned. That can leave one cell's modulus a fifth too high. The moduli are Voigt's averages, an upper bound. Neighbours are counted within 1.32 times the cation's usual distance to its three nearest anions, and their means are over the cations. The mean bond length averages each kind of bond's median. The formation energy is from the elements' crystals and molecules, whose runs had their own cutoff and k-meshes, with no correction. The electrons' responses are plain r²SCAN's. ε∞ and the Born charges are from our DFT code, by perturbation theory on a 3×3×3 mesh, and the ions' part of κ from its r²SCAN+rVV10 forces at one k-point. For the charges and the ions' part, our DFT code first relaxed each cell's atoms and volume again, in r²SCAN+rVV10. ε∞, the other values and any relaxed structure shown are of the cells as VASP had relaxed them. The spectrum is VASP's, of independent electrons on a 2×2×2 mesh, with the empty bands raised by HSE06's shift. Tauc's line is fitted where α is 30,000 to 200,000 per cm, and no gap is given where it ends well below the cells' lowest transitions. The index is at 633 nm, from our DFT code's ε∞, with that spectrum's dispersion.", "check_against_measurements": {"summary": "Against measurements on dense films and bulk glasses of oxides and oxynitrides, this method's mean error, and its root-mean-square error in a change, were: density 1% low and 5% (45 cases); Young's modulus 18% low and 21% (29 cases); index 1% high and 3% (34 cases); dielectric constant κ 3% low and 37% (76 cases); Tauc gap 13% low and 23% (31 cases, and 1 with no value). Over amorphous materials of all sorts, they were 1% high and 2% for 50 bond lengths, and 1% high and 13% for 53 coordination numbers. No formation energy or thermal conductivity was compared. Those cases had ε∞, the Born charges and the forces from VASP, so the index and κ with our DFT code's haven't been compared with measurements.", "properties": {"density": {"bar": "met", "least_change_taken_as_resolved": "12%"}, "Young's modulus": {"bar": "missed, with an error in a change of 21% (23% among films), against a bar of 11% and 64% for predicting no change", "least_change_taken_as_resolved": "26%"}, "refractive index": {"bar": "missed, with an error in a change of 4.1% among films, against a bar of 3.5% and 19% for predicting no change", "least_change_taken_as_resolved": "7%"}, "dielectric constant κ": {"bar": "missed, with an error in a change of 37% (45% among films), against a bar of 15% and 90% for predicting no change", "least_change_taken_as_resolved": "57%"}, "Tauc gap": {"bar": "missed, with an error in a change of 23%, against a bar of 9% and 39% for predicting no change", "least_change_taken_as_resolved": "26%"}, "mean bond length": {"bar": "missed, with an error in a change of 2.7% among films, against a bar of 2% and 22% for predicting no change", "least_change_taken_as_resolved": "4%"}, "mean coordination number": {"bar": "missed, with an error in a change of 13% (15% among films), against a bar of 10% and 69% for predicting no change", "least_change_taken_as_resolved": "17%"}}}, "known_limit": "In the comparison with measurements, five of nine films with much La or Zr had a calculated κ of 1.6 to 1.8 times the measured one, though two of LaLuO₃ had a third too little. So a rise in κ that comes from adding either may not be real.", "density_g_per_cm3": {"mean": 6.09, "standard_error": 0.052, "cells": 6}, "youngs_modulus_gpa": {"mean": 117.926, "standard_error": 3.151, "cells": 6}, "refractive_index": {"mean": 2.328, "standard_error": 0.007, "cells": 4}, "static_dielectric_constant": {"mean": 27.763, "standard_error": 0.593, "cells": 4}, "tauc_gap_ev": {"mean": 3.902, "standard_error": 0.075, "cells": 4}, "mean_coordination": {"mean": 6.181, "standard_error": 0.041, "cells": 6}, "mean_bond_length_angstrom": {"mean": 2.132, "standard_error": 0.003, "cells": 6}, "formation_energy_ev_per_atom": {"mean": -3.167, "standard_error": 0.023, "cells": 6}, "reuss_lower_bound_on_youngs_modulus_gpa": 106.6, "neighbours": {"Bi": {"O": {"number": 5.727, "median_distance_angstrom": 2.315}}, "O": {"Bi": {"number": 0.633, "median_distance_angstrom": 2.315}, "Ti": {"number": 0.636, "median_distance_angstrom": 1.934}, "Zr": {"number": 1.992, "median_distance_angstrom": 2.138}}, "Ti": {"O": {"number": 5.5, "median_distance_angstrom": 1.934}}, "Zr": {"O": {"number": 6.608, "median_distance_angstrom": 2.138}}}, "spectrum": {"note": "Near and below the gap it includes the defect states that so fast a quench leaves.", "photon_energy_ev": [2.9, 3.4, 3.9, 4.4, 4.9, 5.4, 5.9, 6.4, 6.9], "epsilon_2": [0.0, 0.0, 0.015, 0.47, 1.373, 3.034, 4.415, 5.445, 6.369]}, "notes_on_the_results": {"remarks": ["HSE06's highest filled and lowest empty levels at Γ, which may be a defect's, lie 4.01, 4.22, 3.74, 3.89 eV apart in the cells. It puts the six levels on each side of the gap 1.04 eV further apart, on average, than r²SCAN does.", "Tauc's line is fitted to the cells' mean r²SCAN spectrum of independent electrons, raised by that much, where α is 30,000 to 200,000 cm⁻¹. α first reaches 10,000 cm⁻¹ at 4.15 eV and 100,000 cm⁻¹ at 4.85 eV.", "The cells' own indices are 2.331, 2.339, 2.337, 2.307, and those cells' mean density is 6.098 g/cm³."]}, "run_times": ["r²SCAN response to a field in our DFT code, 8 runs (99 to 104 atoms): 29 to 42 s each on one H100.", "r²SCAN+rVV10 relaxation in our DFT code, 4 runs (99 to 104 atoms): 55 to 213 s each on 8 vCPUs (AMD EPYC, Intel Xeon).", "r²SCAN+rVV10 force constants in our DFT code, along moves proposed by the learned potential PET-MAD-S 1.6, 4 runs (99 to 104 atoms): 241 to 423 s each on 8 vCPUs (AMD EPYC, Intel Xeon)."]}